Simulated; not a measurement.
{"formula": "LaYCuSi3", "space_group": "Fmmm", "property": "surface energy and work function", "of": {"face": "(0 1 0)", "termination": "half a plane of LaY, with CuSi3 at 2.12 Å beneath it as cut"}, "method": {"name": "r²SCAN on a slab", "program": "dft", "known_error": "In our r²SCAN tests, work functions were 0.2 eV too low on average and up to 0.7 (37 faces of 16 crystals), and five elements' mean surface energies within 21% of measurement; compounds' are untested."}, "notes": ["The surface stress is rough: in our test on one face of a metal, it went from 0.8 to 1.9 N/m with the mesh and the thickness.", "The cut leaves half of one plane on each side, and a face that ends in a whole plane can have very different values.", "The slab is bare and stoichiometric. A learned potential (PET-OMat) chose its cut and starting positions, from which r²SCAN relaxed it. A reconstruction may have been missed, and no other thickness was tried."], "structure": {"cell": {"a": 8.07, "b": 8.578, "c": 13.932}, "sites": [["La", "8h", 0, 0.2442, 0], ["Y", "8f", 0.25, 0.25, 0.25], ["Cu", "8i", 0, 0, 0.3324], ["Si", "8i", 0, 0, 0.1711], ["Si", "16n", 0.2451, 0, 0.4136]], "relaxed_in": "r²SCAN", "starting_structure": "a calculated one from the Open Quantum Materials Database", "slab": {"atoms": 36, "thickness_A": 12.9, "surface_cell": {"a": 8.05, "b": 8.05, "gamma": 119.8}}}, "values": {"surface_energy_J_per_m2": 1.75, "work_function_eV": 2.47, "tensile_surface_stress_averaged_over_directions_N_per_m": 0.4, "outer_atoms_move_out_from_slab_middle_A": {"La": -0.12, "Y": -0.41}}, "ground_state": {"method": "r²SCAN", "program": "dft", "energy_above_hull_meV_per_atom": 8, "magnetic_order": "none"}, "notes_on_the_results": {"notes": ["The cut breaks 14.2 La–Si (3.19 Å), 14.2 Y–Si (3.13 to 3.14 Å), 7.1 La–Cu (3.20 Å), 7.1 Y–Cu (3.16 Å) and 3.6 La–La (4.04 Å) bonds per nm², for the two new faces together.", "Another cut of this face gives 1.67 J/m², as the mean of its two sides."]}, "run_times": {"this_property": ["The learned potential PET-OMat, first guess at the structure, which DFT may not use (12 atoms): 11 s on 4 vCPUs (AMD EPYC).", "The learned potential PET-OMat, screening and relaxations of candidate slabs, 3 runs (at most 112 atoms): from 28 s (1 face) to 2.1 min (13 faces) on 16 vCPUs (Intel Xeon), summing to 3.1 min.", "r²SCAN relaxation in a fixed cell, 5 runs (cell with vacuum): from 33 s to 96 s (both of those: 36 atoms, 25 k-points, 5 steps) on 16 vCPUs (Intel Xeon), summing to 5.2 min.", "r²SCAN single point, 8 runs: from 20 s (12 atoms, 784 k-points) to 80 s (36 atoms, 49 k-points, cell with vacuum) on 16 vCPUs (Intel Xeon), summing to 7.3 min.", "Together these used 4.2 vCPU-hours.", "These runs were for 5 cuts of its faces together."]}}